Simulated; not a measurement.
{"formula": "V5Ge3B", "space_group": "P6_3/mcm", "property": "vacancy", "of": {"defect": "Ge vacancy", "ends_as": "V on Ge's site beside a vacancy of V", "charge": 0}, "method": {"name": "r²SCAN supercell, relaxed in a fixed cell", "program": "dft", "known_error": "In 25 pure metals the vacancy's energy was 0.3 eV from the measured one on average and up to 1.1 eV off; no alloy or metallic compound was checked, and of magnetic compounds only two oxides, whose O vacancies were 0.3 and 0.9 eV too high."}, "notes": ["It is in an antiferromagnetic supercell of 108 atoms that repeats every 12.2 Å."], "caution": "Some of these results are doubtful; see the notes after them.", "structure": {"cell": {"a": 7.344, "c": 4.902}, "sites": [["V", "4d", "1/3", "2/3", 0], ["V", "6g", 0.2416, 0, 0.25], ["Ge", "6g", 0.5997, 0, 0.25], ["B", "2b", 0, 0, 0]], "relaxed_in": "r²SCAN", "starting_structure": "a calculated one from the Materials Project"}, "values": {"formation_energy_with_its_atom_put_in_its_element_eV": 3.0, "the_same_with_no_atom_moved_eV": 3.26, "element_as": "Ge (space group Fd-3m)", "change_of_net_moment_muB": 1.6}, "ground_state": {"method": "r²SCAN", "program": "dft", "energy_above_hull_meV_per_atom": 9, "magnetic_order": "antiferromagnetic"}, "notes_on_the_results": {"notes": ["Relaxing moves the nearest atoms: 9 V by between 2.39 Å inwards and 0.04 Å outwards; 2 Ge by 0.14 Å inwards. One V atom moves into the empty site and leaves its own, so the defect is an antisite beside a vacancy of V. The distances that shorten by 0.4 Å or more, to under 3.6 Å, are 2 V–V from 3.09 to 2.57 Å, 1 V–V from 4.24 to 2.60 Å, 1 V–V from 4.90 to 2.64 Å, 1 V–V from 4.75 to 2.65 Å, 1 V–V from 4.64 to 2.79 Å, 1 Ge–V from 4.30 to 2.74 Å and 2 more, which may include new bonds.", "A learned potential (PET-OMat) gave DFT its first guess. It also pushed the atoms around this vacancy to look for other minima, and the lowest that it reached in that way led DFT to the form that counts. Such a search can miss a still lower one. Also relaxed: the same site from its first guess, 0.04 eV higher (its largest move is B's 0.12 Å).", "The crystal lies above a mixture that has elemental Ge, so Ge's chemical potential in it may be above the element's, which would raise the energy by as much.", "The remaining notes are on the crystal's structure and ground state.", "DFT often gives a metal weak moments that the real one lacks, so this one's may not be real."]}, "run_times": {"this_property": ["The learned potential PET-OMat, relaxations of a supercell with a vacancy (107 atoms, 1 defect position): 75 s on 16 vCPUs (AMD EPYC).", "r²SCAN relaxation in a fixed cell, 3 runs (16 k-points, spin-polarised): from 6.5 min (108 atoms, 4 steps) to 10 min (107 atoms, 6 steps) on 16 vCPUs (AMD EPYC), summing to 26 min.", "r²SCAN single point, 2 runs (spin-polarised): 52 s (18 atoms, 750 k-points) and 7.2 min (107 atoms, 16 k-points) on 16 vCPUs (AMD EPYC).", "r²SCAN single point (18 atoms, 96 k-points, spin-polarised): 43 s on 4 vCPUs (AMD EPYC).", "r²SCAN single point, 2 runs (107 atoms, 5×5×5 k-mesh, spin-polarised): 14 to 21 min each on 32 vCPUs.", "Together these used 28 vCPU-hours.", "Its runs, timed or not, include those on the perfect crystal, but not any shared ones behind its element's energy."]}}